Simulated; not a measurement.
{"formula": "ErVO4", "space_group": "I4_1/a", "property": "elastic stiffness", "method": {"name": "r²SCAN, from the stresses under strains of about 1% with the atoms relaxed, at 0 K", "program": "our DFT code", "known_error": "In our tests of r²SCAN on semiconductors and insulators without moments, the bulk modulus was typically 6% from the measured one (167 crystals), and the shear modulus 4%, mostly too high (57)."}, "notes": ["The constants are the independent ones, in Voigt's notation, with x along a and y in the plane of a and b.", "The first three moduli are a polycrystal's, as Hill's means of Reuss's and Voigt's bounds, and they give the sound speeds and the Debye temperature. The hydrostatic bulk modulus is a single crystal's, in the limit of zero pressure. The minimum conductivity is Cahill's estimate of what vibrations alone would carry in the same solid fully disordered, at high temperature, and isn't the crystal's.", "An elastically stable crystal can still have unstable vibrations.", "With 4f held in the core, any softening from those electrons' order or their response to a strain is left out. In our tests on 19 such crystals of trivalent lanthanides, eight of them elements, the bulk modulus was typically 4% from the measured one.", "The remaining notes are on the crystal's structure and ground state.", "The measured crystal that matches it was made under high pressure, and may be only metastable at normal pressure.", "A real form can lie above another if it is made at high pressure or temperature. DFT can also misrank two forms, as r²SCAN puts rutile above anatase, and hcp Co above bcc.", "Er is calculated as trivalent, with its 4f electrons held in the core, so their moment and levels are left out. Its PAW file is pslibrary's, regenerated with an added f projector that was set by agreement with VASP.", "The gap in r²SCAN is usually too narrow, but the 4f levels that are left out, above all Pr's and Tb's, can really lie inside a wide gap, and make the real one narrower still."], "values": {"bulk_modulus_GPa": 166, "shear_modulus_GPa": 67.9, "young_modulus_GPa": 179, "poisson_ratio": 0.32, "elastically_stable": true, "elastic_constants_GPa": {"C11": 278, "C12": 136, "C13": 109, "C33": 239, "C44": 64.0, "C66": 78.1, "C16": 30.0}, "density_g_per_cm3": 6.81, "hydrostatic_bulk_modulus_GPa": 165, "bulk_modulus_bounds_GPa": [165, 167], "shear_modulus_bounds_GPa": [65.2, 70.6], "universal_anisotropy_index": 0.43, "bulk_over_shear_modulus": 2.44, "young_moduli_along_x_y_z_GPa": [173, 173, 181], "linear_compressibilities_along_x_y_z_per_TPa": [1.73, 1.73, 2.61], "longitudinal_sound_speed_km_per_s": 6.13, "transverse_sound_speed_km_per_s": 3.16, "mean_sound_speed_km_per_s": 3.54, "debye_temperature_K": 467, "minimum_lattice_thermal_conductivity_W_per_m_K": 1.4}, "measured": ["Measured: bulk modulus 158 GPa (high-pressure powder XRD in methanol-ethanol).", "Measured: bulk modulus 146 GPa (single crystal, single-crystal XRD in helium)."], "structure": {"origin_choice": 2, "cell": {"a": 4.989, "c": 11.062}, "sites": [["Er", "4a", 0, 0.25, 0.125], ["V", "4b", 0, 0.25, 0.625], ["O", "16f", 0.1478, 0.0052, 0.294]], "relaxed_in": "r²SCAN", "starting_structure": "a measured one from the Crystallography Open Database"}, "ground_state": {"method": "r²SCAN", "program": "our DFT code", "energy_above_hull_meV_per_atom": 22, "magnetic_order_without_4f_moments": "none"}, "notes_on_the_results": {"notes": ["The remaining notes are on the crystal's structure and ground state.", "The crystal lies 22 meV per atom above another structure of this formula, a measured one (COD 1527109) in space group I4_1/amd."]}, "run_times": {"this_property": ["Our DFT code, r²SCAN relaxation in a fixed cell for the elastic constants, 4 runs (12 atoms, 128 k-points, 5 steps): 7 to 14 s each on 16 vCPUs (AMD EPYC), summing to 43 s.", "Our DFT code, r²SCAN relaxation in a fixed cell for the elastic constants (12 atoms, 128 k-points, 2 steps): 12 s on 4 vCPUs (AMD EPYC).", "Together these used 12 vCPU-minutes."]}}